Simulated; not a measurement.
{"subject": "GaN with Cr on 2.78% of the Ga sites (1.2×10²¹ cm⁻³)", "series": ["Dopants on 2.78% of the Ga sites of GaN (1.2×10²¹ cm⁻³)", "Cr on Ga in GaN"], "host": {"name": "GaN", "space_group": "P6_3mc", "conventional_vectors_ang": {"a": [1.592, 2.757, 0.0], "b": [1.592, -2.757, 0.0], "c": [0.0, 0.0, -5.184]}, "about": "Its lattice was relaxed beforehand in our DFT code, with r²SCAN.", "conduction_edge_at": "Γ", "valence_edge_at": "Γ"}, "cell": {"about": "One neutral dopant in a periodic cell with the undoped lattice, so the dopants form an ordered array, all of them substitutional, with no pairs, clusters or compensating defects. It doesn't show whether so much can be dissolved, or how much of it would be active in a real sample. In particular, one neutral dopant can't form a negative DX centre by taking another's electron.", "formula": "Ga35N36Cr", "nearest_dopants_apart_ang": 9.6, "vectors_ang": [[4.776, -8.272, 0.0], [-4.776, -8.272, 0.0], [0.0, 0.0, -10.369]]}, "structure": {"method": "r²SCAN in VASP 6.6.1 (our patched build), on a k-mesh of 3×3×3, through Γ, with our own optimiser. PBEsol first relaxed 7 starts with no symmetry in a cell of 72 atoms: the dopant on its site, with its neighbours moved out or in, with a bond broken in either of two ways, and shaken. r²SCAN then relaxed the lowest few there, each with the symmetry that it nearly had, and the best once more with no symmetry and a bond stretched. That search was repeated in a cell of 32 atoms, where free electrons cost more, and its best form, if new, was tried too. A form with less symmetry is taken only if it's lower by about 0.03 eV. In r²SCAN, a dopant whose valence differs from the replaced atom's began with a moment, and unless one is given lost it, or was lower without it. A hybrid's own relaxation, which wasn't run, might trap a carrier that this leaves free.", "known_error": "The search can miss a lower form for a dopant with two or more spare electrons. ", "site": "Ga site, beside 4 N", "point_group": "m", "keeps_the_site's_symmetry": false, "dopant's_move_ang": 0.06, "bonds_ang": ["N 1.955", "N 1.955", "N 1.968", "N 1.987"], "moment_bohr_magnetons": 3.0, "the_replaced_atom's_bonds_ang": ["N 1.946", "N 1.946", "N 1.946", "N 1.954"], "atoms_near_the_dopant_ang": ["Cr 0.000 0.000 0.000", "N -1.587 -0.982 -0.584", "N 1.587 -0.982 -0.584", "N 0.000 -0.043 1.968", "N 0.000 1.891 -0.611", "Ga 0.000 1.828 -2.554", "Ga -1.592 -0.962 -2.545", "Ga 1.592 -0.962 -2.545", "N 0.000 -0.028 -3.172", "Ga 1.599 2.743 0.046", "Ga -1.599 2.743 0.046", "Ga 3.180 -0.039 0.048", "Ga -3.180 -0.039 0.048", "Ga 0.000 1.799 2.625", "Ga -1.587 -0.962 2.628", "Ga 1.587 -0.962 2.628", "Ga -1.583 -2.803 0.053", "Ga 1.583 -2.803 0.053", "N 3.179 1.799 -0.595", "N -3.179 1.799 -0.595", "N 1.594 2.722 1.999", "N -1.594 2.722 1.999", "N 3.183 -0.041 1.999", "N -3.183 -0.041 1.999", "N 0.000 -3.726 -0.594", "N -1.590 -2.802 2.003", "N 1.590 -2.802 2.003"], "other_forms": [{"energy_over_it_eV": 0.12, "site": "Ga site, beside 4 N", "point_group": "3m", "keeps_the_site's_symmetry": true, "dopant's_move_ang": 0.03, "bonds_ang": ["N 1.955", "N 1.967", "N 1.967", "N 1.967"], "moment_bohr_magnetons": 3.0}], "notes": ["Another site or form lies close, and the other methods might prefer it."]}, "lattice_strain": {"method": "r²SCAN in VASP 6.6.1 (our patched build): the doped cell's stress, less the undoped cell's and corrected for the plane waves' cutoff and the forces left on its atoms, over the host's stiffness. This is the strain that would free the cell, to first order, averaged over the dopant's orientations. It includes the free carriers' own effect. The bands below are at the undoped lattice, and the gap's further change is the undoped host's under this strain, in r²SCAN.", "known_error": "Against measured lattices, for 17 dopants in Si, Ge, diamond, GaAs, GaSb and two oxides, the median error in the strain over the dopants' density was 0.25 Å³, or 9%, with every sign right, which passed our check. In those oxides, Nb's in SrTiO₃ was 1% too large, and Sn's in In₂O₃ 37% too small. It has no layered host.", "mean_linear_strain_percent": 0.05, "by_axis_percent": {"across c": 0.12, "along c": -0.091}, "linear_strain_over_the_dopants'_density_ang3": 0.41, "gap's_further_change_eV": -0.003}, "bands": {"method": "Each method is a self-consistent run in VASP 6.6.1 (our patched build) on the structure above, with a Gaussian smearing of 0.08 eV and no spin–orbit coupling. Our own script unfolds its orbitals by projecting them on the host's Bloch states. A doped cell's band edge is where most of the weight of the host's edge state has gone, so the dopant's own states may lie in the gap beyond it. Where the dopant splits degenerate states, an edge or valley is the mean of those that fold onto one k-point of the cell. Changes are from the same cell with no dopant, and an edge's own shift is against the mean potential at the cores of the host's atoms beyond the dopant's neighbours. A share on an atom is that of the weight within all the atoms' spheres. Carriers count as free where over half of their orbital (or 35%, if that gives a whole number of them) lies on the host's few states nearest the edge, or nearly all on its nearest dozen, and the edge itself holds some. Two filled orbitals that share one such state evenly count as one. The plane waves reach 430 eV, with the PAW files Cr_sv_GW, Ga_d_GW and N_GW. The structure and its strain were calculated with Cr_pv. The array folds host states near the conduction edge onto each other, and the dopant's self-consistent potential mixes them. The scattering potential is the root-mean-square matrix element between those that first become nearly level, about 1.21 eV from the edge and 0.61 Å⁻¹ apart, times the cell's volume. Where a second band is nearly level at the same wavevector, the mean includes the element with it too, which may be zero by symmetry. In the Born approximation the rate of scattering between them goes as its square. It isn't a mobility, and says nothing of scattering between other states. It's left out where the dopant mixes them strongly with further levels. Levels are from the doped cell's valence edge, and their ranges are over the k-points that were run. The dopant's own are the states with over a quarter of their weight on it, within the energies that were looked at.", "known_error": "Which of a dopant's carriers are bound, and its own levels, weren't checked against measurements, and one dopant in a cell can't be a mixture of charge states. Mo on 6.25% of In₂O₃'s In sites has no free electrons here in HSE06, though measured Mo-doped films have 2 to 5×10²⁰ cm⁻³. In our tests on F in ZnO and Al in Si, a cutoff of 620 eV with finer grids moved the meta-GGAs' change of gap, Fermi level and mass by at most 1%. For Al in 54 atoms of Si, a finer k-mesh moved HSE06's by 3%, 1% and under 1%. The array's shape matters. For 147 dopants in two shapes of cell, scaled to one concentration, r²SCAN's change of gap differed by a median of 0.012 eV (28% of it), and for one in ten by over 0.04 eV, or more than its own size. ", "HSE06, a screened hybrid": {"k_mesh": "2×2×2, shifted off Γ", "spin": "It was started with a moment, and the array's moments are all parallel. An edge's level is the two spins' mean.", "outcome": "It gives no free carriers.", "moment_bohr_magnetons": {"cell": 3.0, "in_the_dopant's_sphere": 2.62, "in_its_neighbours'": -0.05}, "undoped_gap_eV": 3.199, "gap_change_eV": 0.121, "conduction_edge": {"shift_eV": 0.046, "weight_kept_percent": 99, "on_the_dopant_percent": 0.4, "minority_spin_over_majority_eV": 0.015}, "valence_edge": {"shift_eV": -0.075, "weight_kept_percent": 81, "on_the_dopant_percent": 3.5, "split_in_the_majority_spin_between": [{"shift_eV": -0.12, "weight_percent": 41}, {"shift_eV": -0.058, "weight_percent": 40}], "minority_spin_over_majority_eV": 0.028}, "gap_between_the_cell's_filled_and_empty_bands_at_the_k_points_run_eV": 1.781, "conduction_band_at_the_level_that_one_electron_for_each_dopant_would_reach": {"slope_over_the_undoped_band's": 0.91, "with_only_the_seven_nearest_put_down_to_the_array": 0.91, "with_the_array's_own_slowing": 0.9, "weight_kept_percent": 87, "on_the_dopant_percent": 7.5, "mostly_in_its_shell": "d", "on_the_replaced_atom_when_undoped_percent": 1.0}, "scattering_potential_for_electrons_eV_ang3": 46.0, "impurity_bands_in_the_gap": [{"spin": "majority", "range_at_its_few_k_points_eV": [1.09, 1.53], "on_the_dopant_percent": 55, "on_its_neighbours_percent": 27, "can_hold_electrons": 1}], "dopant's_own_levels": [{"shell": "d", "lies": "in the valence band", "spin": "majority", "mean_eV": -0.1, "range_eV": [-0.2, 0.05], "filled_percent": 100, "on_the_dopant_percent": 37}, {"shell": "d", "lies": "in the gap", "spin": "majority", "mean_eV": 1.32, "range_eV": [1.09, 1.53], "filled_percent": 100, "on_the_dopant_percent": 55}, {"shell": "d", "lies": "in the conduction band", "spin": "majority", "mean_eV": 3.84, "range_eV": [3.66, 3.97], "filled_percent": 0, "on_the_dopant_percent": 70}, {"shell": "d", "lies": "in the conduction band", "spin": "minority", "mean_eV": 5.41, "range_eV": [5.04, 5.86], "filled_percent": 0, "on_the_dopant_percent": 59}], "energies_looked_at_eV": [-1.2, 6.8], "notes": ["The cell's own gap is narrower than that between these edges, since other states lie between them.", "Its k-mesh is too coarse to give a wide band's mean level or filling, and may part one such band into several entries."]}, "r²SCAN, a meta-GGA": {"k_mesh": "4×4×4, shifted off Γ", "spin": "It was started with a moment, and the array's moments are all parallel. An edge's level is the two spins' mean.", "outcome": "It gives no free carriers.", "moment_bohr_magnetons": {"cell": 3.0, "in_the_dopant's_sphere": 2.55, "in_its_neighbours'": -0.03}, "undoped_gap_eV": 2.327, "gap_change_eV": 0.125, "conduction_edge": {"shift_eV": 0.049, "weight_kept_percent": 98, "on_the_dopant_percent": 0.6, "minority_spin_over_majority_eV": 0.018}, "valence_edge": {"shift_eV": -0.076, "weight_kept_percent": 88, "on_the_dopant_percent": 1.1, "minority_spin_over_majority_eV": 0.03}, "gap_between_the_cell's_filled_and_empty_bands_at_the_k_points_run_eV": 0.425, "scattering_potential_for_electrons_eV_ang3": 56.0, "impurity_bands_in_the_gap": [{"spin": "majority", "mean_eV": 0.49, "range_eV": [0.4, 0.6], "filled_percent": 100, "on_the_dopant_percent": 69, "on_its_neighbours_percent": 13, "can_hold_electrons": 2}, {"spin": "majority", "mean_eV": 1.85, "range_eV": [1.65, 2.02], "filled_percent": 100, "on_the_dopant_percent": 65, "on_its_neighbours_percent": 20, "can_hold_electrons": 1}], "dopant's_own_levels": [{"shell": "d", "lies": "in the gap", "spin": "majority", "mean_eV": 0.49, "range_eV": [0.4, 0.6], "filled_percent": 100, "on_the_dopant_percent": 69}, {"shell": "d", "lies": "in the gap", "spin": "majority", "mean_eV": 1.85, "range_eV": [1.65, 2.02], "filled_percent": 100, "on_the_dopant_percent": 65}, {"shell": "d", "lies": "in the conduction band", "spin": "majority", "mean_eV": 2.82, "range_eV": [2.66, 2.93], "filled_percent": 0, "on_the_dopant_percent": 71}, {"shell": "d", "lies": "in the conduction band", "spin": "minority", "mean_eV": 4.15, "range_eV": [3.63, 4.83], "filled_percent": 0, "on_the_dopant_percent": 68}], "energies_looked_at_eV": [-1.2, 6.0], "notes": ["The cell's own gap is narrower than that between these edges, since other states lie between them."]}, "TASK, a meta-GGA made for band gaps": {"k_mesh": "4×4×4, shifted off Γ", "spin": "It was started with a moment, and the array's moments are all parallel. An edge's level is the two spins' mean.", "outcome": "It gives no free carriers.", "moment_bohr_magnetons": {"cell": 3.0, "in_the_dopant's_sphere": 2.75, "in_its_neighbours'": -0.2}, "undoped_gap_eV": 2.987, "gap_change_eV": 0.129, "conduction_edge": {"shift_eV": 0.052, "weight_kept_percent": 98, "on_the_dopant_percent": 0.5, "minority_spin_over_majority_eV": 0.024}, "valence_edge": {"shift_eV": -0.077, "weight_kept_percent": 87, "on_the_dopant_percent": 1.0, "minority_spin_over_majority_eV": 0.032}, "gap_between_the_cell's_filled_and_empty_bands_at_the_k_points_run_eV": 0.491, "conduction_band_at_the_level_that_one_electron_for_each_dopant_would_reach": {"slope_over_the_undoped_band's": 0.94, "with_only_the_seven_nearest_put_down_to_the_array": 0.94, "with_the_array's_own_slowing": 0.93, "weight_kept_percent": 91, "on_the_dopant_percent": 5.4, "mostly_in_its_shell": "d", "on_the_replaced_atom_when_undoped_percent": 1.0}, "scattering_potential_for_electrons_eV_ang3": 45.0, "impurity_bands_in_the_gap": [{"spin": "majority", "mean_eV": 0.61, "range_eV": [0.54, 0.69], "filled_percent": 100, "on_the_dopant_percent": 70, "on_its_neighbours_percent": 13, "can_hold_electrons": 2}, {"spin": "majority", "mean_eV": 1.95, "range_eV": [1.76, 2.11], "filled_percent": 100, "on_the_dopant_percent": 65, "on_its_neighbours_percent": 21, "can_hold_electrons": 1}, {"spin": "majority", "mean_eV": 2.77, "range_eV": [2.6, 2.87], "filled_percent": 0, "on_the_dopant_percent": 71, "on_its_neighbours_percent": 16, "can_hold_electrons": 2}], "dopant's_own_levels": [{"shell": "d", "lies": "in the gap", "spin": "majority", "mean_eV": 0.6, "range_eV": [0.54, 0.69], "filled_percent": 100, "on_the_dopant_percent": 70}, {"shell": "d", "lies": "in the gap", "spin": "majority", "mean_eV": 1.95, "range_eV": [1.76, 2.11], "filled_percent": 100, "on_the_dopant_percent": 65}, {"shell": "d", "lies": "in the gap", "spin": "majority", "mean_eV": 2.77, "range_eV": [2.6, 2.87], "filled_percent": 0, "on_the_dopant_percent": 71}, {"shell": "d", "lies": "in the conduction band", "spin": "minority", "mean_eV": 5.03, "range_eV": [4.51, 5.62], "filled_percent": 0, "on_the_dopant_percent": 68}], "energies_looked_at_eV": [-1.2, 6.6], "notes": ["The cell's own gap is narrower than that between these edges, since other states lie between them."]}, "LAK, a meta-GGA made for gaps and bonding": {"k_mesh": "4×4×4, shifted off Γ", "spin": "It was started with a moment, and the array's moments are all parallel. An edge's level is the two spins' mean.", "outcome": "It gives no free carriers.", "moment_bohr_magnetons": {"cell": 3.0, "in_the_dopant's_sphere": 2.57, "in_its_neighbours'": -0.01}, "undoped_gap_eV": 2.704, "gap_change_eV": 0.121, "conduction_edge": {"shift_eV": 0.046, "weight_kept_percent": 98, "on_the_dopant_percent": 0.7, "minority_spin_over_majority_eV": 0.019}, "valence_edge": {"shift_eV": -0.076, "weight_kept_percent": 87, "on_the_dopant_percent": 1.3, "minority_spin_over_majority_eV": 0.031}, "gap_between_the_cell's_filled_and_empty_bands_at_the_k_points_run_eV": 0.897, "scattering_potential_for_electrons_eV_ang3": 54.0, "impurity_bands_in_the_gap": [{"spin": "majority", "mean_eV": 0.39, "range_eV": [0.29, 0.51], "filled_percent": 100, "on_the_dopant_percent": 66, "on_its_neighbours_percent": 14, "can_hold_electrons": 2}, {"spin": "majority", "mean_eV": 1.76, "range_eV": [1.57, 1.92], "filled_percent": 100, "on_the_dopant_percent": 64, "on_its_neighbours_percent": 22, "can_hold_electrons": 1}], "dopant's_own_levels": [{"shell": "d", "lies": "in the gap", "spin": "majority", "mean_eV": 0.39, "range_eV": [0.29, 0.51], "filled_percent": 100, "on_the_dopant_percent": 66}, {"shell": "d", "lies": "in the gap", "spin": "majority", "mean_eV": 1.76, "range_eV": [1.57, 1.92], "filled_percent": 100, "on_the_dopant_percent": 64}, {"shell": "d", "lies": "in the conduction band", "spin": "majority", "mean_eV": 3.06, "range_eV": [2.91, 3.15], "filled_percent": 0, "on_the_dopant_percent": 73}, {"shell": "d", "lies": "in the conduction band", "spin": "minority", "mean_eV": 4.42, "range_eV": [3.97, 4.96], "filled_percent": 0, "on_the_dopant_percent": 71}], "energies_looked_at_eV": [-1.2, 6.3], "notes": ["The cell's own gap is narrower than that between these edges, since other states lie between them."]}, "agreement": "The methods agree on the number of free carriers. At the undoped lattice the gap widens in HSE06, r²SCAN, TASK and LAK."}, "run_times": ["PBEsol relaxation of a doped cell in VASP, 7 runs (72 atoms): 286 to 777 s each on 16 vCPUs (AMD EPYC, Intel Xeon).", "r²SCAN relaxation of a doped cell in VASP, 5 runs (32 to 72 atoms): 1,165 to 4,845 s each on 32 vCPUs (AMD EPYC).", "PBEsol relaxation of a doped cell in VASP, 7 runs (32 atoms): 117 to 265 s each on 8 vCPUs (AMD EPYC).", "r²SCAN relaxation of a doped cell in VASP, 2 runs (32 atoms): 634 to 1,362 s each on 16 vCPUs (AMD EPYC, Intel Xeon).", "r²SCAN stress of the doped cell in VASP (72 atoms): 5,498 s on 32 vCPUs (Intel Xeon).", "r²SCAN stress of the undoped cell in VASP (72 atoms): 1,256 s on 16 vCPUs (AMD EPYC).", "r²SCAN bands of the doped cell in VASP (72 atoms): 2,058 s on 32 vCPUs (AMD EPYC).", "r²SCAN bands of the undoped cell in VASP (72 atoms): 495 s on 32 vCPUs (AMD EPYC).", "TASK bands of the doped cell in VASP (72 atoms): 4,801 s on 32 vCPUs (Intel Xeon).", "TASK bands of the undoped cell in VASP (72 atoms): 586 s on 32 vCPUs (AMD EPYC).", "LAK bands of the doped cell in VASP (72 atoms): 1,641 s on 32 vCPUs (Intel Xeon).", "LAK bands of the undoped cell in VASP (72 atoms): 437 s on 32 vCPUs (AMD EPYC).", "HSE06 bands of the doped cell in VASP (72 atoms): 16,507 s on 32 vCPUs (AMD EPYC).", "HSE06 bands of the undoped cell in VASP (72 atoms): 3,300 s on 32 vCPUs (AMD EPYC)."]}